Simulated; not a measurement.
{"formula": "CaAg5Zn7", "space_group": "Imm2", "property": "orbital make-up of the electronic states", "method": {"name": "r²SCAN, with Löwdin's projections of the states", "program": "our DFT code", "known_error": "In our tests on 61 crystals, our DFT code and VASP agreed within 0.05 eV on a centre and 1 point on a share nine times in ten, but another choice of orbitals often changes a share by 10 to 60% of itself, and typically moves a centre by 0.1 eV, or by 0.3 for an early metal's d and 0.7 for a metal's p."}, "notes": ["Our DFT code projects the states on free atoms' orbitals, made orthogonal by Löwdin's method, and our own script averages over energy, so counts and shares are approximate.", "A shell's centre is the mean energy of the middle 80% of its filled states, over all its element's atoms, and its marks are the means around their 10% and 90% points. Its count includes its share of the bonds, so a formally empty shell has one too.", "In our tests against measurement (in arXiv:1505.05245 and arXiv:2007.11150), r²SCAN put the d states of Zn and Cd 1.6 to 3.2 eV too high.", "Energies are from the Fermi level, and states are counted down to −12 eV, or −17 for Zn 3d. A shell may have gaps between its marks, so its centre is a mean and needn't be a level. Weight in a distant band can pull a mark far out, and the centre too.", "Densities of states are of both spins, and are converged to about 5%, except beside narrow peaks and in dips. Those at the Fermi level are averaged over about 0.1 eV, so beside a steep edge they take in its tail.", "The empty d shell of Ca is projected on for the shares, and not for the counts.", "The d shell of Ca is wide enough to take in part of the neighbours' states, so its weight at the Fermi level can be too high."], "caution": "Some of these results are doubtful; see the notes after them.", "structure": {"cell": {"a": 5.517, "b": 9.085, "c": 8.945}, "sites": [["Ca", "2a", 0, 0, 0], ["Ag", "2b", 0, 0.5, 0.293], ["Ag", "8e", 0.2483, 0.2607, 0.7557], ["Zn", "2a", 0, 0, 0.362], ["Zn", "2a", 0, 0, 0.6479], ["Zn", "2b", 0, 0.5, 0.6976], ["Zn", "4d", 0, 0.2748, 0.5035], ["Zn", "4d", 0, 0.3569, 0.0105]], "relaxed_in": "r²SCAN", "starting_structure": "a guess, made by putting other elements into a known structure and scaling its cell"}, "values": {"filled_shells": {"Ag 4d": {"electrons_per_atom": 9.9, "centre_eV": -5.32, "lower_mark_eV": -6.8, "upper_mark_eV": -4.2}, "Zn 3d": {"electrons_per_atom": 10.0, "centre_eV": -7.57, "lower_mark_eV": -8.0, "upper_mark_eV": -6.9}}, "states_at_the_fermi_level_per_eV_per_atom": 0.33, "mean_states_per_eV_per_atom_in_ranges_from_the_fermi_level": {"−1.5 to 0 eV": 0.32, "−0.3 to 0 eV": 0.33, "0 to 0.3 eV": 0.34, "0 to 1.5 eV": 0.31}, "shares_at_the_fermi_level_percent": {"Ca 3d": 14, "Ag 4d": 5, "Zn 3d": 1, "the rest": 80}, "states_at_the_fermi_level_per_eV_per_atom_of_its_element": {"Ca 3d": 0.63, "Ag 4d": 0.041, "Zn 3d": 0.005}}, "ground_state": {"method": "r²SCAN", "program": "our DFT code", "energy_above_hull_meV_per_atom": 87, "magnetic_order": "none"}, "notes_on_the_results": {"notes": ["Within 1.5 eV of the Fermi level the density of states, per eV and atom and averaged over about 0.1 eV, is highest (0.40) at −0.40 eV. It stays above half of that from −1.78 to +1.43 eV, which reaches beyond those 1.5 eV. Within 1.5 eV of the Fermi level it is lowest (0.19) at the upper end of that range.", "The rest of the states lies in shells that aren't named, such as most elements' outer s, or in no orbital, as between the atoms. At the Fermi level it is so large that the named shells are a poor description. Most metals' empty p shells aren't projected on, so their neighbours' counts and shares take in part of that weight."]}, "run_times": {"this_property": ["Our DFT code, r²SCAN single point with density of states, 2 runs (13 atoms, 8×8×8 k-mesh, 14×14×14 k-mesh for the density of states): 97 s to 2.0 min each on 16 vCPUs (AMD EPYC).", "Of these, the runs added for the analysis of the shells (methods run: r²SCAN) used 33 vCPU-minutes.", "Of these, the runs added for the analysis of the Fermi level (methods run: r²SCAN) used 26 vCPU-minutes.", "A calculation may also rest on runs that weren't added for it."]}}